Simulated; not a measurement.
{"film": "amorphous InGaZnO₄", "defect": "one added H", "method": "Plane-wave PAW DFT in VASP 6.6.1, with the potentials In_d, Ga_d_GW, Zn, O and H, at 450 eV, in a periodic amorphous cell of about 72 metal atoms, made self-consistent at the one k-point (¼, ¼, ¼). Each run begins with a rough one in PBEsol, which in a charged cell gives a BRMIX warning, as it starts from neutral atoms. Every run is a single point at a structure that r²SCAN relaxed in our DFT code, in a cell that a learned potential had quenched. A defect's structure is a minimum from a search about one site. It needn't be the lowest there, nor its charge the stable one. The cell has one defect for about 100 O, and a uniform background cancels any charge. Its O are matched to the perfect film's by the least movement, which also names any vacant site, and a distance from the defect is from the nearest of that site and its H. The O K edge is the absorption of X-rays by one O's 1s electron, in the dipole approximation, as the mean of three polarisations. The cell is made self-consistent, without spin, with a whole 1s electron or half of one taken from that O and from the cell, in the meta-GGA r²SCAN or LAK. With that density held, the empty levels are found at four special k-points. A line's energy is its level, plus the cost in total energy of the whole hole in the same functional, plus one constant for each method, which puts crystalline ZnO's highest peak at 537.6 eV, the median of seven published spectra, which span 1.1 eV. Lines are Gaussians, 1 eV wide at half height, and there are no vibrations or excitations of a second electron. Everything is for 528 to 548 eV. The edge is where the cross-section first reaches 0.25 Mb, the mean energy is weighted by it, and a peak is a maximum that stands out by 3% of the highest. An initial-state shift is the depth of r²SCAN's 1s level with no hole, less the mean in the perfect cell. For that, the levels of the half of the atoms that lie furthest from the defect are aligned with the perfect cell's. The O is the hydroxyl's, or at a vacancy the one within 4 Å whose level the vacancy changes most, up or down. It's compared with the O at the same site of the perfect film. A film's spectrum would be the mean over all its O. The initial-state shifts aren't corrected for the charged defect's periodic images or background. In, Ga and Zn count as bonded to O within 2.65, 2.35 and 2.5 Å, and to H within 2.45, 2.2 and 2.25, and H to O within 1.3. Sites with no such form, which can be most of them, give no value. Two sites that lead to one form count once, and a quantity is over those that have it in all its methods.", "film's_making": "The film is modelled by 8 cubic, periodic and stoichiometric cells of 168 atoms, with no surface and no hydrogen of their own. A learned potential cooled each from a melt, at 10 K/ps from 1,900 to 700 K, at no pressure. r²SCAN relaxed the cells to zero pressure, though a cube keeps a shear stress of about 1 GPa, and aged them: it put a vacancy (neutral, and +2) or a proton at each O, or a hydride beside each metal atom, relaxed, undid that and relaxed again, and kept any form that was over 0.04 eV lower with no O–O or metal–metal bond. A wider search can still find lower ones. A sputtered or ALD film isn't made so, and its structure may differ.", "known_errors": "At three sites in r²SCAN with a whole hole, a 3×3×3 mesh in place of the four k-points changed the cross-section by 1% on average, and moved the edge and peaks by at most 0.1 eV, though a faint peak can come or go. No larger cell was tried, and no second code has repeated a spectrum.", "lab_check": "Six measured peaks of crystalline β-Ga₂O₃, In₂O₃ and Mg(OH)₂ were compared with our nearest ones. On the scale that we had fixed beforehand, from the highest peaks of ZnO and MgO, r²SCAN's with a whole hole were 1.0 eV off on average, or 30% of the peaks' spacing, which misses our bar of 15%. That matched different peaks of MgO, so after seeing the spectra we set the scale here on ZnO alone. On it the miss is 0.5 eV (15%) with a whole hole in either functional, which is no fresh test. Half a hole does as well on the oxides, but gives no separate first peak in the hydroxide. The heights weren't checked, and we found no measured spectrum of a film like these or of a defect.", "summary_of": "O K edges", "density_g/cm³": 5.84, "cells": 8, "the change from the perfect film in the edge of a hydroxyl's O at charge +1, in eV": {"values": 66, "how_many_of_those_are_of_a_form_that": {"lies over another that a wider search found at its site": 13, "leaves a lasting rearrangement of the film": 21, "relaxes to another structure in HSE06": 1}, "mean": {"r²SCAN, whole hole": 1.86, "r²SCAN, half a hole": 2.02, "LAK, whole hole": 1.94}, "standard_deviation": {"r²SCAN, whole hole": 0.35, "r²SCAN, half a hole": 0.39, "LAK, whole hole": 0.36}, "least": {"r²SCAN, whole hole": 1.07, "r²SCAN, half a hole": 0.95, "LAK, whole hole": 1.2}, "most": {"r²SCAN, whole hole": 2.8, "r²SCAN, half a hole": 2.96, "LAK, whole hole": 2.87}, "mean_by_the_atom's_neighbours,_or_for_a_hydroxyl's_H_by_its_O's": {"GaZn (4 values)": {"r²SCAN, whole hole": 1.73, "r²SCAN, half a hole": 1.93, "LAK, whole hole": 1.8}, "GaZn2 (7 values)": {"r²SCAN, whole hole": 2.01, "r²SCAN, half a hole": 2.22, "LAK, whole hole": 2.07}, "In2 (4 values)": {"r²SCAN, whole hole": 1.45, "r²SCAN, half a hole": 1.67, "LAK, whole hole": 1.5}, "In2Ga (7 values)": {"r²SCAN, whole hole": 2.0, "r²SCAN, half a hole": 2.11, "LAK, whole hole": 2.06}, "In2Zn (4 values)": {"r²SCAN, whole hole": 1.87, "r²SCAN, half a hole": 1.96, "LAK, whole hole": 1.97}, "In3 (3 values)": {"r²SCAN, whole hole": 2.13, "r²SCAN, half a hole": 2.35, "LAK, whole hole": 2.15}, "InGa (9 values)": {"r²SCAN, whole hole": 1.87, "r²SCAN, half a hole": 1.97, "LAK, whole hole": 1.98}, "InGaZn (8 values)": {"r²SCAN, whole hole": 1.91, "r²SCAN, half a hole": 2.07, "LAK, whole hole": 1.99}, "InZn (4 values)": {"r²SCAN, whole hole": 1.3, "r²SCAN, half a hole": 1.41, "LAK, whole hole": 1.41}, "InZn2 (12 values)": {"r²SCAN, whole hole": 1.93, "r²SCAN, half a hole": 2.15, "LAK, whole hole": 2.03}}}, "the change from the perfect film in the mean energy of a hydroxyl's O at charge +1, in eV": {"values": 66, "how_many_of_those_are_of_a_form_that": {"lies over another that a wider search found at its site": 13, "leaves a lasting rearrangement of the film": 21, "relaxes to another structure in HSE06": 1}, "mean": {"r²SCAN, whole hole": 0.87, "r²SCAN, half a hole": 1.33, "LAK, whole hole": 0.9}, "standard_deviation": {"r²SCAN, whole hole": 0.19, "r²SCAN, half a hole": 0.21, "LAK, whole hole": 0.2}, "least": {"r²SCAN, whole hole": 0.4, "r²SCAN, half a hole": 0.74, "LAK, whole hole": 0.37}, "most": {"r²SCAN, whole hole": 1.43, "r²SCAN, half a hole": 1.89, "LAK, whole hole": 1.49}, "mean_by_the_atom's_neighbours,_or_for_a_hydroxyl's_H_by_its_O's": {"GaZn (4 values)": {"r²SCAN, whole hole": 0.82, "r²SCAN, half a hole": 1.23, "LAK, whole hole": 0.86}, "GaZn2 (7 values)": {"r²SCAN, whole hole": 0.82, "r²SCAN, half a hole": 1.26, "LAK, whole hole": 0.85}, "In2 (4 values)": {"r²SCAN, whole hole": 0.96, "r²SCAN, half a hole": 1.42, "LAK, whole hole": 0.96}, "In2Ga (7 values)": {"r²SCAN, whole hole": 0.94, "r²SCAN, half a hole": 1.38, "LAK, whole hole": 0.96}, "In2Zn (4 values)": {"r²SCAN, whole hole": 0.87, "r²SCAN, half a hole": 1.36, "LAK, whole hole": 0.92}, "In3 (3 values)": {"r²SCAN, whole hole": 0.87, "r²SCAN, half a hole": 1.41, "LAK, whole hole": 0.88}, "InGa (9 values)": {"r²SCAN, whole hole": 0.97, "r²SCAN, half a hole": 1.44, "LAK, whole hole": 1.02}, "InGaZn (8 values)": {"r²SCAN, whole hole": 0.74, "r²SCAN, half a hole": 1.17, "LAK, whole hole": 0.76}, "InZn (4 values)": {"r²SCAN, whole hole": 0.73, "r²SCAN, half a hole": 1.13, "LAK, whole hole": 0.75}, "InZn2 (12 values)": {"r²SCAN, whole hole": 0.9, "r²SCAN, half a hole": 1.38, "LAK, whole hole": 0.93}}}, "the edge of a hydroxyl's O at charge +1, in eV": {"values": 66, "how_many_of_those_are_of_a_form_that": {"lies over another that a wider search found at its site": 13, "leaves a lasting rearrangement of the film": 21, "relaxes to another structure in HSE06": 1}, "mean": {"r²SCAN, whole hole": 533.57, "r²SCAN, half a hole": 533.67, "LAK, whole hole": 533.59}, "standard_deviation": {"r²SCAN, whole hole": 0.4, "r²SCAN, half a hole": 0.48, "LAK, whole hole": 0.39}, "least": {"r²SCAN, whole hole": 532.36, "r²SCAN, half a hole": 532.25, "LAK, whole hole": 532.44}, "most": {"r²SCAN, whole hole": 534.45, "r²SCAN, half a hole": 534.78, "LAK, whole hole": 534.47}, "mean_by_the_atom's_neighbours,_or_for_a_hydroxyl's_H_by_its_O's": {"GaZn (4 values)": {"r²SCAN, whole hole": 533.63, "r²SCAN, half a hole": 533.87, "LAK, whole hole": 533.64}, "GaZn2 (7 values)": {"r²SCAN, whole hole": 534.03, "r²SCAN, half a hole": 534.21, "LAK, whole hole": 534.0}, "In2 (4 values)": {"r²SCAN, whole hole": 533.07, "r²SCAN, half a hole": 533.18, "LAK, whole hole": 533.1}, "In2Ga (7 values)": {"r²SCAN, whole hole": 533.56, "r²SCAN, half a hole": 533.59, "LAK, whole hole": 533.57}, "In2Zn (4 values)": {"r²SCAN, whole hole": 533.49, "r²SCAN, half a hole": 533.52, "LAK, whole hole": 533.52}, "In3 (3 values)": {"r²SCAN, whole hole": 533.43, "r²SCAN, half a hole": 533.54, "LAK, whole hole": 533.42}, "InGa (9 values)": {"r²SCAN, whole hole": 533.36, "r²SCAN, half a hole": 533.44, "LAK, whole hole": 533.42}, "InGaZn (8 values)": {"r²SCAN, whole hole": 533.59, "r²SCAN, half a hole": 533.68, "LAK, whole hole": 533.6}, "InZn (4 values)": {"r²SCAN, whole hole": 532.96, "r²SCAN, half a hole": 532.93, "LAK, whole hole": 533.0}, "InZn2 (12 values)": {"r²SCAN, whole hole": 533.68, "r²SCAN, half a hole": 533.74, "LAK, whole hole": 533.71}}}, "the mean energy of a hydroxyl's O at charge +1, in eV": {"values": 66, "how_many_of_those_are_of_a_form_that": {"lies over another that a wider search found at its site": 13, "leaves a lasting rearrangement of the film": 21, "relaxes to another structure in HSE06": 1}, "mean": {"r²SCAN, whole hole": 539.43, "r²SCAN, half a hole": 540.14, "LAK, whole hole": 539.41}, "standard_deviation": {"r²SCAN, whole hole": 0.24, "r²SCAN, half a hole": 0.25, "LAK, whole hole": 0.24}, "least": {"r²SCAN, whole hole": 538.96, "r²SCAN, half a hole": 539.52, "LAK, whole hole": 538.92}, "most": {"r²SCAN, whole hole": 540.09, "r²SCAN, half a hole": 540.71, "LAK, whole hole": 540.1}, "mean_by_the_atom's_neighbours,_or_for_a_hydroxyl's_H_by_its_O's": {"GaZn (4 values)": {"r²SCAN, whole hole": 539.35, "r²SCAN, half a hole": 540.08, "LAK, whole hole": 539.33}, "GaZn2 (7 values)": {"r²SCAN, whole hole": 539.58, "r²SCAN, half a hole": 540.36, "LAK, whole hole": 539.56}, "In2 (4 values)": {"r²SCAN, whole hole": 539.41, "r²SCAN, half a hole": 540.12, "LAK, whole hole": 539.4}, "In2Ga (7 values)": {"r²SCAN, whole hole": 539.36, "r²SCAN, half a hole": 540.06, "LAK, whole hole": 539.35}, "In2Zn (4 values)": {"r²SCAN, whole hole": 539.52, "r²SCAN, half a hole": 540.16, "LAK, whole hole": 539.5}, "In3 (3 values)": {"r²SCAN, whole hole": 539.04, "r²SCAN, half a hole": 539.74, "LAK, whole hole": 539.01}, "InGa (9 values)": {"r²SCAN, whole hole": 539.51, "r²SCAN, half a hole": 540.21, "LAK, whole hole": 539.52}, "InGaZn (8 values)": {"r²SCAN, whole hole": 539.36, "r²SCAN, half a hole": 540.06, "LAK, whole hole": 539.34}, "InZn (4 values)": {"r²SCAN, whole hole": 539.31, "r²SCAN, half a hole": 539.93, "LAK, whole hole": 539.29}, "InZn2 (12 values)": {"r²SCAN, whole hole": 539.44, "r²SCAN, half a hole": 540.15, "LAK, whole hole": 539.43}}}}